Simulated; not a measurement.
{"title": "A matched pair for the selective deposition of Mo: MoO₂Cl₂, with AcOH as the inhibitor, on TiN(100) and on Al₂O₃", "precursor": "MoO₂Cl₂ [dichlorodioxomolybdenum]", "inhibitor": "AcOH [acetic acid]", "co-reactant": "H₂ [hydrogen]", "series": ["Selective deposition: each precursor, after AcOH [acetic acid], on two surfaces. The first is bare TiN(100), and the second is amorphous Al₂O₃ with 7.2 OH per nm²", "Selective deposition: MoO₂Cl₂ [dichlorodioxomolybdenum], after each inhibitor, on two surfaces. The first is bare TiN(100), and the second is amorphous Al₂O₃ with 7.2 OH per nm²"], "method": "Plane-wave PAW DFT, on periodic slabs. Learned potentials quenched any glass and proposed the poses and paths, and r²SCAN+rVV10 refined the lowest, so it gives the structures, bond lengths and charges. The other functionals' energies are single points on those structures, with hybrids only where the slab has a gap. A lower pose or path may exist, and only a few sorts of first reaction were searched. On a layer those were up to three sorts at what is left of the surface, and one attack on the inhibitor.", "known_errors": "Such calculations failed our test of whether they predict a measured selectivity. A kinetic rule, which we fixed beforehand, turned their energies into a call of growth on one surface, on the other, or with no selectivity. It was right for 22 of 50 published cases (44%), where always saying “no selectivity” is right for 25. Of the 25 selective cases it got 6 and had 3 backwards, and it called 9 of the other 25 selective. Where all the functionals agreed it was right for 19 of 38. On 24 further cases it got 11, as does that same guess. This tests the slabs, the energies and that rule together, and says nothing of any one energy's accuracy. The simpler comparisons of rates that are given here weren't tested themselves, and neither they nor the methods' agreement should be read as a forecast of whether or where a film grows. Each surface is one small, ideal patch, which is taken to stay as it is. A rate is that of the most reactive site that was found, however scarce, so a face with few such sites can seem as reactive as one with many. Steps, grain boundaries, dirt, later reactions, the precursor's decomposition in the gas and the growth of nuclei are left out, so a ratio of first steps' rates isn't a film's selectivity. This method's transition states missed our check against measurements: r²SCAN+rVV10 put 18 of 19, mostly of small molecules on silicon and metals, lower against the gas than experiments do, and was off by 0.38 eV on average (76% of their mean size, or 3.7 decades in a rate at 250 °C), and rev-vdW-DF2 by 0.30 eV (59%). A second check judged r²SCAN+rVV10's mean errors by pass marks that we fixed beforehand. Its measurements are mostly of small molecules, and its desorptions mostly of weakly bound ones, near 200 K. The 55 free-energy barriers to desorption from metals were 22% off, mostly too high, which passes, but is no better than guessing one value for all (rev-vdW-DF2 was 30% off, mostly too low, and misses). Without Au and Ag r²SCAN+rVV10's error is 32%, which would miss. The 31 on bare oxides and graphite were 18% off, which passes (rev-vdW-DF2 was 29% off, and misses). The 20 prefactors of desorption were 1.5 decades off, mostly too high, which only just passes, but is no better than guessing one value for all. The 16 free-energy barriers to a first reaction on metals were 26% off, mostly too low, which misses (rev-vdW-DF2 was 26% off, mostly too low, and misses). The 14 free-energy barriers to a layer's decomposition on metals were 51% off, mostly too high, which misses, and is no better than guessing one value for all (rev-vdW-DF2 was 50% off, and misses). The worst was four times too high, in a perfect layer that left its fragments no free site, and 3 more layers gave no value. The 10 chances that a precursor reacts at a collision were 4.2 decades off, too high in 8, which misses, and is no better than guessing one value for all (rev-vdW-DF2 was 4.0 decades off, too high in 8, and misses). About half of those references are our estimates from the dose that saturates a face, whereas the calculation is for its best site. The 12 chances that H₂ or CH₄ reacts at a collision with a metal were 1.6 decades off, too high in 12, which passes (rev-vdW-DF2 was 1.0 decades off, too high in 10, and passes). The 43 full layers' densities were 27% off, which misses. On metals the outcome was right for 42 of 43 molecules that react on heating, and 18 of 27 that leave whole, which misses. Another 5 of its slowest cases hadn't ended. No rate was checked for a precursor of Mo, Ru or Hf, on a native oxide, or for any precursor on a layer. The Al₂O₃ slab isn't in its lowest form. The values here count from the slab as it was prepared, unless they say otherwise.", "definitions": "Energies are electronic ones, in eV, with no zero-point term. A binding energy, a top and a reaction energy count from the surface and the molecule apart, and are negative where they lie lower. A reaction's top is its highest saddle, or what stands in for one, and its products may lie higher still. Its barrier is that top above the whole molecule's bound state, as it's given. No barrier was searched between that state and the gas or a path's start, so the desorption barrier is taken as the binding's size. A reaction's values are those of the site where its path was followed, and its product may lie lower at another. A table of the fastest reaction's rates takes each method's own fastest at each temperature. But on a layer each reaction's way in from the gas was followed too, and gives the top where it's the harder step. A layer's loss counts from the intact layer, with any co-reactant apart. It's that of one of the better-held molecules, so a weaker one may go sooner, and the last ones later. A method that has no value for it is given r²SCAN+rVV10's in the fates. Those and the uptakes are a freshly dosed layer's, before any co-reactant. A star marks what is bound to the surface, and ·H a molecule or ligand that has taken up a hydrogen.", "rates": {"about": "Rates are by transition-state theory, from each named method's energies on r²SCAN+rVV10's structures, with a value for each temperature. The spread is the range of the methods' logarithms. rev-vdW-DF2 and optB88-vdW are close kin, so their agreement shows little. Gases are ideal, with their translation, rigid rotation, symmetry number and spin. Calculated vibrations are r²SCAN+rVV10's harmonic ones, of the whole molecule and of the surface's light atoms that it engages. A small imaginary one counts as real, and any under 50 cm⁻¹ is raised to that. Vibrations from the clean face are r²SCAN+rVV10's harmonic ones for the same sort of state without the inhibitor, so they leave out any entropy that crowding takes. Estimated vibrations come from a rule of ours, which turns a gas's rigid motions into soft vibrations and is fitted to calculated ones, so their prefactors are only typical ones. On 919 calculated states, most of them outside that fit, it misses the free energy's thermal part by 12% on average (about 13-fold in a rate at 280 °C), and by far more with bulky ligands, so it's shifted to match a like calculated state where there is one. Every site is taken to cover 0.2 nm², to match the calculated one, to ignore its neighbours and to trap each molecule that strikes it while it's empty. Desorption follows from that by detailed balance. “At once” marks a constant over kT/h, about 10¹³ s⁻¹, where this theory fails and no spread is given. A reaction's rate is how fast an unreacted site is converted for good, if that were its only reaction. A product can fall back until its by-product leaves, or until a further step uses it up, which is assumed to take a second. Only the time that a site spends unreacted is counted, so a rate can exceed that step's. A layer's group that leaves as a molecule counts as lost only once it's in the gas. An H atom that splits off an arriving molecule on a metal is assumed not to return. The rate includes the wait for a molecule, so it can't exceed the collisions, and methods that all reach that limit may still differ on the barrier. Tunnelling, other conformers and a weakly bound molecule's free gliding are left out, so the spread isn't the whole error. These are single steps on an ideal face, and not rates of growth.", "celsius": [250, 400, 550], "pressures_Pa": {"precursor": 10, "inhibitor": 100, "co-reactant": 100}}, "surfaces": {"TiN(100)": {"is": "bare TiN(100)", "work_function_eV": {"r²SCAN+rVV10": 2.79}}, "Al₂O₃": {"is": "amorphous Al₂O₃ with 7.2 OH per nm²", "note": "This is one patch of 1.1 nm² of one glass, whose sites differ from each other and from other patches'.", "slab's_band_edges_from_the_vacuum_eV": {"r²SCAN+rVV10": {"highest_filled": -6.72, "lowest_empty": -2.14}, "HSE06-D3(BJ)": {"highest_filled": -7.6, "lowest_empty": -1.92}}}}, "precursor_on_the_clean_surfaces": {"TiN(100)": {"whole_molecule": {"held_by": "2 bonds between its O and the face's Ti, 1 bond between its Mo and the face's N and 2 bonds between its Cl and the face's Ti", "shortest_distances_Å": {"its O to the face's Ti": 1.91, "its Mo to the face's N": 2.03, "its Cl to the face's Ti": 2.45}, "its_most_stretched_bond": "Mo–Cl, by 13%", "bader_charge_of_the_bound_molecule_e": -1.6, "binding_energy_eV": {"r²SCAN+rVV10": -4.87, "rev-vdW-DF2": -4.16, "optB88-vdW": -4.36, "spread": "0.71 eV (15%)"}, "vibrations": "calculated", "desorption": {"log10_prefactor_per_second_at_400_C": 18.5, "log10_rate_constant_per_second": {"r²SCAN+rVV10": [-27.1, -16.9, -10.5], "rev-vdW-DF2": [-20.3, -11.6, -6.1], "optB88-vdW": [-22.2, -13.1, -7.4], "spread": [6.8, 5.3, 4.4]}}}, "fastest_reaction_by_r²SCAN+rVV10_at_400_C": {"equation": "MoO₂Cl₂ → MoO₂Cl* + Cl*", "doubts": ["Some of these results are doubtful; see the notes after them."], "sort": "scission of its Mo–Cl bond", "lengths_at_its_top_Å": {"Mo–Cl, parting": 4.0}, "bader_charge_of_the_gas's_atoms_at_its_end_e": -1.69, "reaction_energy_eV": {"r²SCAN+rVV10": -4.26, "rev-vdW-DF2": -3.53, "optB88-vdW": -3.77, "spread": "0.73 eV (17%)"}, "vibrations": "calculated", "log10_prefactor_per_second_at_400_C": 12.6, "notes_on_the_results": {"doubts": ["By r²SCAN+rVV10 at 400 °C its product mostly falls back, so its rate rests on the assumed further step, and would be higher if that is quicker."]}}}, "Al₂O₃": "It isn't given here."}, "inhibitor_on_the_clean_surfaces": {"TiN(100)": {"doubts": ["Some of these results are doubtful; see the notes after them."], "whole_molecule": {"held_by": "1 bond between its O and the face's Ti and 1 hydrogen bond between its H and the face's N", "shortest_distances_Å": {"its O to the face's Ti": 2.17, "its H to the face's N": 1.56}, "its_most_stretched_bond": "O–H, by 9%", "bader_charge_of_the_bound_molecule_e": -0.11, "binding_energy_eV": {"r²SCAN+rVV10": -1.21, "rev-vdW-DF2": -1.04, "optB88-vdW": -1.12, "spread": "0.17 eV (14%)"}, "vibrations": "calculated", "desorption": {"log10_prefactor_per_second_at_400_C": 16.9, "log10_rate_constant_per_second": {"r²SCAN+rVV10": [5.9, 8.4, 9.9], "rev-vdW-DF2": [7.5, 9.6], "optB88-vdW": [6.8, 9.1, 10.5]}}}, "fastest_reaction_by_r²SCAN+rVV10_at_400_C": {"equation": "AcOH → OAc* + H*, by O–H scission, with the H going to the face's N", "doubts": ["Some of these results are doubtful; see the notes after them."], "sort": "scission of its O–H bond at the face's N", "lengths_at_its_top_Å": {"O–H, parting": 1.17, "H–N, forming": 1.35}, "bader_charge_of_the_gas's_atoms_at_its_end_e": -0.4, "reaction_energy_eV": {"r²SCAN+rVV10": -1.87, "rev-vdW-DF2": -1.57, "optB88-vdW": -1.7, "spread": "0.30 eV (16%)"}, "vibrations": "calculated", "notes_on_the_results": {"doubts": ["By r²SCAN+rVV10 at 400 °C its H could return within a second, so its rate holds only if that H is carried off."]}}, "notes_on_the_results": {"doubts": ["The program warned of the electronic state or energy of the bound molecule (density in vacuum)."]}}, "Al₂O₃": {"doubts": ["Some of these results are doubtful; see the notes after them."], "whole_molecule": {"held_by": "1 bond between its O and the face's Al and 1 hydrogen bond between its H and the face's O", "shortest_distances_Å": {"its O to the face's Al": 1.88, "its H to the face's O": 1.4}, "its_most_stretched_bond": "O–H, by 12%", "bader_charge_of_the_bound_molecule_e": -0.08, "binding_energy_eV": {"r²SCAN+rVV10": -1.5, "rev-vdW-DF2": -1.32, "optB88-vdW": -1.42, "HSE06-D3(BJ)": -1.42, "ωB97M-V": -1.42, "spread": "0.18 eV (12%)"}, "vibrations": "calculated", "desorption": {"log10_prefactor_per_second_at_400_C": 18.1, "log10_rate_constant_per_second": {"r²SCAN+rVV10": [4.5, 7.6, 9.5], "rev-vdW-DF2": [6.2, 8.9, 10.5], "optB88-vdW": [5.3, 8.2, 10.0], "HSE06-D3(BJ)": [5.3, 8.2, 10.0], "ωB97M-V": [5.3, 8.2, 10.0], "spread": [1.7, 1.3, 1.0]}}}, "fastest_reaction_by_r²SCAN+rVV10_at_400_C": {"equation": "OH* + AcOH → OAc* + H₂O", "sort": "condensation of its O–H with the face's O–H group", "lengths_at_its_top_Å": {"O–H, parting": 1.03, "H–O, forming": 1.53, "Al–O, forming": 2.64}, "reaction_energy_with_the_by_product_in_the_gas_eV": {"r²SCAN+rVV10": -0.63, "rev-vdW-DF2": -0.54, "optB88-vdW": -0.62, "HSE06-D3(BJ)": -0.71, "ωB97M-V": -0.67, "spread": "0.17 eV (27%)"}, "the_same_with_the_product_settled_to_a_lower_form_which_the_rates_do_not_use_eV": {"r²SCAN+rVV10": -0.81, "rev-vdW-DF2": -0.67, "optB88-vdW": -0.75, "HSE06-D3(BJ)": -0.77, "ωB97M-V": -0.9, "spread": "0.23 eV (28%)"}, "desorption_barrier_of_the_by_product_eV": {"r²SCAN+rVV10": 0.39, "rev-vdW-DF2": 0.35, "optB88-vdW": 0.35, "HSE06-D3(BJ)": 0.23, "ωB97M-V": 0.24, "spread": "0.16 eV (41%)"}, "vibrations": "calculated and estimated", "log10_prefactor_per_second_at_400_C": 13.4}, "other_reactions": [{"equation": "AcOH → OAc* + H*, by O–H scission", "doubts": ["Some of these results are doubtful; see the notes after them."], "r²SCAN+rVV10": {"reaction_energy_eV": -1.46}, "notes_on_the_results": {"doubts": ["At 400 °C its product mostly falls back.", "Its top is a saddle that a separate search of ours found, and wasn't converged again here.", "Its reaction energy is that of a lower form of the product, to which no way was calculated."]}}], "notes_on_the_results": {"doubts": ["One of the face's protons moved to, or well towards, another atom under the bound molecule. The binding includes that, and no barrier to it was searched for."]}}}, "inhibitor_layers": {"TiN(100)": {"form": "a layer of C₂H₃O₂ from AcOH, held by O–Ti bonds (AcOH → C₂H₃O₂* + ½ H₂)", "molecules_in_the_cell": 10, "molecules_per_nm2": 5.6, "height_Å": 4.5, "bonds_to_the_face": {"O–Ti": {"for_each_molecule": 2.0, "mean_Å": 2.05}}, "share_of_the_face_hidden_from_above": 0.87, "widest_opening_from_above_Å": 1.7, "widest_opening_with_one_missing_Å": 4.1, "energy_of_adding_the_first_eV": {"r²SCAN+rVV10": -2.52, "rev-vdW-DF2": -2.22, "optB88-vdW": -2.38, "spread": "0.30 eV (12%)"}, "loss_by_heat": {"equation": "C₂H₃O₂* → C₂H₃O* + O*", "doubts": ["An acid's layer on a metal may also decompose by C–H scission, which wasn't searched, and so may go far sooner than this.", "Some of these results are doubtful; see the notes after them."], "reaction_energy_eV": {"r²SCAN+rVV10": 1.97, "rev-vdW-DF2": 2.08, "optB88-vdW": 1.93, "spread": "0.15 eV (8%)"}, "vibrations": "calculated and estimated", "notes_on_the_results": {"doubts": ["By r²SCAN+rVV10 at 400 °C its product mostly falls back, so its rate of crossing is an upper limit on its decomposing by this path.", "In C₂H₃O₂* → C₂H₃O* + O* nothing was followed to the gas. Its products lie where the path ended, which may be far above their lowest places. So the molecule may decompose nearly as fast as it crosses that top."]}}, "loss_by_H₂": {"equation": "C₂H₃O₂* + H₂ → AcOH + H*", "doubts": ["Some of these results are doubtful; see the notes after them."], "note": "In r²SCAN+rVV10 its top is crossed far faster than this, and the rate is set by the escape of what leaves.", "reaction_energy_with_the_by_product_adsorbed_eV": {"r²SCAN+rVV10": 1.04, "rev-vdW-DF2": 1.06, "optB88-vdW": 1.09, "spread": "0.05 eV (5%)"}, "reaction_energy_with_the_by_product_in_the_gas_eV": {"r²SCAN+rVV10": 2.88, "rev-vdW-DF2": 2.73, "optB88-vdW": 2.93, "spread": "0.20 eV (7%)"}, "vibrations": "calculated", "log10_rate_per_molecule_per_second": {"r²SCAN+rVV10": [-19.5, -13.3, -9.4], "rev-vdW-DF2": [-18.1, -12.2, -8.5], "optB88-vdW": [-20.0, -13.7, -9.7], "spread": [1.9, 1.5, 1.2]}, "notes_on_the_results": {"doubts": ["Another proposed path, which might be lower, came to nothing in DFT.", "Its saddle is very loose, or another motion's."]}}}, "Al₂O₃": {"form": "a layer of C₂H₃O₂ from AcOH, held by O–Al bonds, in place of some of the face's OH (AcOH + OH* → C₂H₃O₂* + H₂O)", "height_Å": 2.7, "bonds_to_the_face": {"O–Al": {"for_each_molecule": 1.7, "mean_Å": 1.9}}, "hydrogen_bonds": {"the face's O–H to its O": {"for_each_molecule": 0.3, "mean_Å": 1.66}}, "share_of_the_face_hidden_from_above": 0.86, "widest_opening_from_above_Å": 1.9, "widest_opening_with_one_missing_Å": 3.0, "face's_protons_left_in_the_cell": {"O–H": 2}, "energy_of_adding_the_first_eV": {"r²SCAN+rVV10": -0.81, "rev-vdW-DF2": -0.65, "optB88-vdW": -0.74, "HSE06-D3(BJ)": -0.77, "ωB97M-V": -0.88, "spread": "0.23 eV (28%)"}, "loss_by_heat": {"equation": "C₂H₃O₂* + H* → AcOH", "doubts": ["Some of these results are doubtful; see the notes after them."], "reaction_energy_with_the_by_product_in_the_gas_eV": {"r²SCAN+rVV10": 1.82, "rev-vdW-DF2": 1.57, "optB88-vdW": 1.78, "HSE06-D3(BJ)": 1.63, "ωB97M-V": 1.86, "spread": "0.29 eV (16%)"}, "vibrations": "calculated and estimated", "notes_on_the_results": {"doubts": ["Its top has no imaginary vibration among the atoms that were moved, so it's very flat, or needs more of the face to move.", "Bonds other than its own changed too, and the energies include that.", "The step C₂H₃O₂* + H* → AcOH uses up a cell's 2 remaining acidic H, so by itself it can take at most 2 of its 6 molecules, and only thins the layer.", "The layer is crowded, in that its weakest molecule gains 1.1 eV less than a lone one in r²SCAN+rVV10. Any one molecule's loss can relieve that, so a fast loss may only thin the layer."]}}, "loss_by_H₂": {"equation": "C₂H₃O₂* + H₂ → AcOH + H*", "doubts": ["Some of these results are doubtful; see the notes after them."], "reaction_energy_with_the_by_product_in_the_gas_eV": {"r²SCAN+rVV10": 1.91, "rev-vdW-DF2": 1.73, "optB88-vdW": 1.91, "HSE06-D3(BJ)": 1.75, "ωB97M-V": 1.89, "spread": "0.18 eV (9%)"}, "vibrations": "calculated", "log10_rate_per_molecule_per_second": {"r²SCAN+rVV10": [-10.7, -6.9, -4.8], "rev-vdW-DF2": [-9.7, -6.7, -4.8], "optB88-vdW": [-10.7, -7.1], "HSE06-D3(BJ)": [-9.6, -6.7, -4.8], "ωB97M-V": [-11.1, -7.9, -5.9]}, "notes_on_the_results": {"doubts": ["The layer is crowded, in that its weakest molecule gains 1.1 eV less than a lone one in r²SCAN+rVV10. Any one molecule's loss can relieve that, so a fast loss may only thin the layer."]}}, "notes_on_the_results": {"doubts": ["At 200 °C, with the inhibitor at 100 Pa and what it gives off at 0.1 Pa, this layer's free energy is up to 0.5 eV a cell above that of a layer of 4 molecules, by r²SCAN+rVV10 and a lone molecule's thermal terms. So it would fill only with more of the inhibitor, or less of that gas."]}}}, "precursor_on_a_full_layer": {"TiN(100)": {"doubts": ["Some of these results are doubtful; see the notes after them."], "not_searched": ["The products of scission of its Mo–Cl bond didn't keep their bonds as DFT relaxed them."], "whole_molecule": {"held_by": "the charge that it has traded with the surface, with no bond or hydrogen bond, going by distances", "shortest_distances_Å": {"its O to an inhibitor's H": 2.37}, "height_of_its_Mo_above_the_undisturbed_layer's_highest_heavy_atom_Å": 2.3, "bader_charge_of_the_bound_molecule_e": -0.53, "binding_energy_eV": {"r²SCAN+rVV10": -0.81, "rev-vdW-DF2": -0.61, "optB88-vdW": -0.79, "spread": "0.20 eV (25%)"}, "vibrations": "estimated", "desorption": {"log10_prefactor_per_second_at_400_C": 16.4, "log10_rate_constant_per_second": {"r²SCAN+rVV10": [10.0, 11.5, 12.4], "rev-vdW-DF2": [12.0, 13.0, "at once"], "optB88-vdW": [10.2, 11.6, 12.5], "spread": [2.0, 1.5, null]}}}, "notes_on_the_results": {"doubts": ["The bound precursor is partly or wholly an ion, with no bond to the face or the layer. Such ions repel, so this binding holds only for about one to a cell, and doesn't show that they would fill the sites. No hybrid checked that transfer of charge, which semilocal functionals tend to overstate."]}}}, "precursor_on_a_layer_with_one_molecule_missing": {"Al₂O₃": {"note": "These take the layer as given, though r²SCAN+rVV10 doesn't show it to stay at 400 or 550 °C.", "whole_molecule": {"held_by": "bonding of its Mo to an inhibitor's O", "shortest_distances_Å": {"its Mo to an inhibitor's O": 2.15}, "height_of_its_Mo_above_the_undisturbed_layer's_highest_heavy_atom_Å": -0.7, "bader_charge_of_the_bound_molecule_e": -0.14, "binding_energy_eV": {"r²SCAN+rVV10": -1.17, "rev-vdW-DF2": -0.89, "optB88-vdW": -1.13, "HSE06-D3(BJ)": -1.22, "ωB97M-V": -1.19, "spread": "0.33 eV (28%)"}, "vibrations": "estimated", "desorption": {"log10_prefactor_per_second_at_400_C": 17.8, "log10_rate_constant_per_second": {"r²SCAN+rVV10": [6.6, 9.1, 10.7], "rev-vdW-DF2": [9.2, 11.2, 12.4], "optB88-vdW": [6.9, 9.4], "HSE06-D3(BJ)": [6.0, 8.7, 10.3], "ωB97M-V": [6.4, 8.9, 10.5]}}}, "fastest_reaction_by_r²SCAN+rVV10_at_400_C": {"equation": "O–H* + MoO₂Cl₂ → O–MoO₂Cl* + HCl", "doubts": ["Some of these results are doubtful; see the notes after them."], "sort": "exchange of its Cl with the face's O–H", "lengths_at_its_top_Å": {"O–H, parting": 1.35, "H–Cl, forming": 1.48, "Mo–O, forming": 2.05}, "reaction_energy_with_the_by_product_in_the_gas_eV": {"r²SCAN+rVV10": 0.26, "rev-vdW-DF2": 0.32, "optB88-vdW": 0.11, "HSE06-D3(BJ)": -0.03, "ωB97M-V": 0.17, "spread": "0.35 eV (135%)"}, "desorption_barrier_of_the_by_product_eV": {"r²SCAN+rVV10": 0.52, "rev-vdW-DF2": 0.39, "optB88-vdW": 0.46, "HSE06-D3(BJ)": 0.39, "ωB97M-V": 0.46, "spread": "0.13 eV (25%)"}, "vibrations": "calculated and estimated", "log10_prefactor_per_second_at_400_C": 13.2, "notes_on_the_results": {"doubts": ["The search met a form of the layer that lies 0.39 eV below the one that it was given, and its energies count from that.", "The search moved inhibitors by up to 3.3 Å across the face, and the energies include that. No barrier to those moves was calculated, so the layer may block more than this shows.", "Other bonds changed too, or an inhibitor was pushed up, and the energies include that."]}}, "other_reactions": [{"equation": "[C₂H₃O₂]* + MoO₂Cl₂ → Cl* + [C₂H₃O₂]MoO₂Cl*, where the inhibitor's group is in square brackets", "notes_on_the_results": {"doubts": ["At 400 °C its product mostly falls back.", "The search met a form of the layer that lies 0.39 eV below the one that it was given, and its energies count from that."]}}], "notes_on_the_results": {"doubts": ["The search met a form of the layer that lies 0.39 eV below the one that it was given, and its energies count from that."]}}}, "run_times": {"about": "Measured hours of all the calculations that this pair draws on, most of which other records share. A card is a GPU.", "programs": ["dft", "dft", "PET-MAD-S 1.6.0", "dft-python", "simple-dftd3 1.7"], "r²SCAN+rVV10": {"core_hours": 1378.77}, "rev-vdW-DF2": {"core_hours": 116.54}, "optB88-vdW": {"core_hours": 187.27}, "HSE06-D3(BJ)": {"core_hours": 4.76, "card_hours": 0.17}, "ωB97M-V": {"core_hours": 8.6, "card_hours": 0.32}, "searches, and other runs": {"core_hours": 903.77, "card_hours": 0.28}}}